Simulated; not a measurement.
{"formula": "PdIrVO6", "space_group": "P-31c", "property": "Mössbauer parameters", "of": {"nucleus": "193Ir"}, "method": {"name": "r²SCAN", "program": "dft", "known_error": "These runs use's own PAW data, which differ from the ground state's."}, "notes": ["Spin–orbit coupling is left out, which can move the gradients at and beside Ir. In our tests it moved some heavy elements' by next to nothing, and Bi's in Bi₂Se₃ by over half.", "The remaining notes are on the crystal's structure and ground state.", "The ground state's two gaps alone don't show whether spin–orbit coupling has inverted the bands.", "With spin–orbit coupling a gap in r²SCAN is usually too narrow, unless the bands are inverted, so it needn't be nearer the real one than the gap without."], "caution": "The crystal's structure or ground state is in some doubt; see the notes after the results.", "structure": {"cell": {"a": 4.865, "c": 8.974}, "sites": [["Pd", "2b", 0, 0, 0], ["Ir", "2c", "1/3", "2/3", 0.25], ["V", "2d", "2/3", "1/3", 0.25], ["O", "12i", 0.0157, 0.3506, 0.6293]], "relaxed_in": "r²SCAN", "starting_structure": "a calculated one from the Alexandria database"}, "values": {"sites": {"Ir": {"isomer_shift_mm_per_s": -0.86, "quadrupole_splitting_mm_per_s": -0.84, "Vzz_1e21_V_per_m2": -5.44, "asymmetry": 0, "Vzz_axis": "along c"}}}, "ground_state": {"method": "r²SCAN", "program": "dft", "energy_above_hull_meV_per_atom": 92, "magnetic_order": "none"}, "notes_on_the_results": {"notes": ["The parameters are for atoms at rest. Velocities are for the γ ray of 73 keV. The splitting has the sign of eQVzz, for the ground level's tabulated quadrupole moment Q of +751 mb (Stone, IAEA, INDC(NDS)-0833, 2021).", "By Löwdin's projections in the DFT code, Ir's d orbitals hold 7.00 electrons, and dxy + dx²−y² − (dxz + dyz)/2 − dz² is −0.08, with z along the axis of Vzz. These counts move charge from anions to cations, so they compare only between sites with like neighbours, and to about 0.03 electron. A positive imbalance makes Vzz more positive, but uneven p orbitals, which aren't counted, often outweigh it.", "The isomer shift is against Ir metal, from the density at the nucleus by a straight line that is fitted to the measured shifts of 7 sites. So few sites make the known error itself unsure, and five of them are complex ions, which we calculated in salts of our own choice.", "The remaining notes are on the crystal's structure and ground state.", "In r²SCAN, a gap as narrow as this crystal's is often half the real one, or less."]}, "run_times": {"this_property": ["r²SCAN single point with electric field gradients (18 atoms, 320 k-points): 32 s on 4 vCPUs (Intel Xeon).", "r²SCAN single point (18 atoms, 320 k-points): 26 s on 4 vCPUs (Intel Xeon).", "Together these used 3.9 vCPU-minutes."]}}